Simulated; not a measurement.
{"formula": "Rb2LiCaF6", "space_group": "P4/mmm", "property": "relaxed structure and formation energy", "method": {"name": "r²SCAN", "program": "dft", "known_error": "On oxides and halides in our tests, it missed measured formation enthalpies by 0.07 eV per atom and volumes by 1% on average. Its competing phases and elements may have used any of our builds. Put on one zero, their energies agreed within 0.13 meV per atom in nine of ten, but about one magnetic run in fifty ended in another state."}, "notes": ["A learned potential took the relaxation's first steps, and DFT finished it. No distortion of lower symmetry was looked for, except any that an order of spins or orbitals brings, so the crystal may be unstable against one.", "The hull is built from a list of measured and predicted phases of these elements, in the same method. Most of those were relaxed by a learned potential and then loosely by DFT, which in a few left the potential's cell as it was.", "The states at the Fermi level are averaged over about 0.1 eV.", "A label such as F1 counts that element's sites, in the structure's order.", "The formation energy is relative to bcc Rb, bcc Li, fcc Ca and F₂ molecules.", "Our list of phases has no other structure of this formula, so none was compared.", "r²SCAN can give a metal moments that are too large, or that the real one lacks, and can choose the wrong order."], "caution": "Some of these results are doubtful; see the notes after them.", "values": {"formation_energy_eV_per_atom": -3.031, "energy_above_hull_meV_per_atom": 74, "cohesive_energy_eV_per_atom": 4.07, "band_gap_eV": 0.0, "states_at_fermi_level_per_eV_per_atom": 0.54, "unenhanced_sommerfeld_coefficient_mJ_per_K2_per_mol_of_atoms": 1.27, "density_g_per_cm3": 3.49, "volume_Å3_per_atom": 15.81, "magnetic_order": "ferromagnetic", "kind_of_order_is_decided_in_this_method": false, "net_moment_μB_per_formula_unit": 1.0, "dimensions_of_bonding": 3, "is_polar": false, "nearest_neighbours_Å": {"Li–F": 1.87, "Ca–F": 2.19, "Rb–F": 2.91}, "neighbours": {"Rb": "12 F (4 at 2.91, 4 at 3.09 and 4 at 3.11 Å) [RbF₁₂ cuboctahedron]", "Li": "6 F (2 at 1.87 and 4 at 2.19 Å, the nearest two 180° apart) [LiF₆ octahedron, uneven bonds]", "Ca": "6 F (4 at 2.19 and 2 at 2.26 Å) [CaF₆ octahedron]", "F1": "2 Ca at 2.19 Å (180° apart) and 4 Rb at 3.11 Å", "F2": "2 Li at 2.19 Å (180° apart) and 4 Rb at 2.91 Å", "F3": "1 Li at 1.87 Å, 1 Ca at 2.26 Å and 4 Rb at 3.09 Å"}, "shortest_distances_of_other_pairs_Å": {"Rb–Li": 3.64, "Rb–Ca": 3.8, "Rb–Rb": 3.83}, "lowest_mixture_of_other_formulas": [{"formula": "RbCaF3", "space_group": "Pm-3m", "share_of_atoms": 0.5, "formation_energy_eV_per_atom": -3.72, "structure_is_from": "the Materials Project"}, {"formula": "RbF2", "space_group": "I4/mmm", "share_of_atoms": 0.3, "formation_energy_eV_per_atom": -2.038, "structure_is_from": "Alexandria"}, {"formula": "LiF", "space_group": "Fm-3m", "share_of_atoms": 0.2, "formation_energy_eV_per_atom": -3.171, "structure_is_from": "the Materials Project"}], "energy_above_that_mixture_meV_per_atom": 74}, "structure": {"cell": {"a": 4.374, "c": 8.26}, "sites": [["Rb", "2g", 0, 0, 0.2318], ["Li", "1c", 0.5, 0.5, 0], ["Ca", "1d", 0.5, 0.5, 0.5], ["F", "2e", 0, 0.5, 0.5], ["F", "2f", 0, 0.5, 0], ["F", "2h", 0.5, 0.5, 0.2264]], "relaxed_in": "r²SCAN", "before_relaxation": {"source": "a calculated one from the Alexandria database", "space_group": "P4/mmm", "cell": {"a": 4.435, "c": 8.475}, "sites": [["Rb", "2g", 0, 0, 0.2299], ["Li", "1c", 0.5, 0.5, 0], ["Ca", "1d", 0.5, 0.5, 0.5], ["F", "2e", 0, 0.5, 0.5], ["F", "2f", 0, 0.5, 0], ["F", "2h", 0.5, 0.5, 0.2295]]}}, "notes_on_the_results": {"notes": ["Through its 6 F, Li shares corners with 4 Li (Li–F–Li 180°) and 2 Ca. Through its 6 F, Ca shares corners with 2 Li and 4 Ca (Ca–F–Ca 180°). That count leaves out Rb.", "The magnetic order is undecided, since the lowest states are too close to rank with confidence.", "The crystal's carriers and moments are those of holes in its anions' p bands. A functional without exact exchange spreads such holes too far, and so can a hybrid on the same symmetric structure. A real crystal would probably trap them, on single anions or in bonds between two, and not be a magnetic metal."]}, "run_times": {"relaxation_and_ground_state": ["The learned potential PET-MAD, first guess at the structure, which DFT may not use (10 atoms): 9 s on 4 vCPUs (AMD EPYC).", "r²SCAN single point, 10 runs: from 12 s (10 atoms, 192 k-points, light settings) to 33 s (20 atoms, 98 k-points, spin-polarised, light settings) on 4 vCPUs (Intel Xeon), summing to 3.6 min.", "r²SCAN single point, 7 runs (spin-polarised): from 5 s (20 atoms, 100 k-points, light settings) to 16 s (40 atoms, 128 k-points) on 16 vCPUs (AMD EPYC), summing to 56 s.", "r²SCAN relaxation (10 atoms, 216 k-points, spin-polarised, 6 steps): 5 s on 16 vCPUs (AMD EPYC).", "r²SCAN single point with band energies (10 atoms, 512 k-points, bands at 148 k-points, spin-polarised): 9 s on 16 vCPUs (AMD EPYC).", "r²SCAN single point with band energies (10 atoms, 512 k-points, bands at 6 k-points, spin-polarised): 49 s on 4 vCPUs (Intel Xeon).", "Together these used 37 vCPU-minutes."]}}